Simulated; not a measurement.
{"formula": "C26H16CuN4O4", "space_group": "P-1", "property": "band gap", "method": {"name": "HSE06, without phonons or spin–orbit coupling", "program": "dft", "known_error": "In our tests on nine magnetic oxides of copper, HSE06's gap was always wider than the measured one, by 1.4 eV on average."}, "notes": ["The least direct gap is taken within one spin.", "Excitations within a partly filled d shell can absorb light far below this gap.", "Coordinates of k are in the reciprocal axes of the conventional cell.", "The remaining notes are on the crystal's structure and ground state.", "r²SCAN binds monovalent Cu in oxides too weakly against divalent Cu and the metal, by about 0.1 eV for each Cu atom in our test against measurement. So it makes Cu₂O unstable against CuO and Cu, though the real one is stable.", "r²SCAN+rVV10 can choose the wrong magnetic order, or give one to a crystal that really has none."], "caution": "The crystal's structure or ground state is in some doubt; see the notes after the results.", "values": {"band_gap_eV": 3.36, "gap_type": "indirect, but nearly direct", "valence_top_at": "zone-boundary point k = (0.5, 0, 0)", "conduction_bottom_at": "Γ", "least_direct_gap_eV": 3.39, "least_direct_gap_at": "Γ", "sizes_of_the_largest_moments_within_atomic_spheres_μB": {"Cu": 0.72}}, "structure": {"cell": {"a": 5.064, "b": 9.127, "c": 12.045, "alpha": 106.39, "beta": 85.09, "gamma": 99.7}, "sites": [["N", "2i", 0.1847, 0.5709, 0.2854], ["N", "2i", 0.2006, 0.8229, 0.9953], ["H", "2i", 0.0353, 0.3282, 0.133], ["H", "2i", -0.0555, 0.0766, 0.4485], ["H", "2i", 0.1645, 0.4468, 0.8608], ["H", "2i", 0.1816, 0.5944, 0.5772], ["H", "2i", 0.2112, 0.1933, 0.6259], ["H", "2i", 0.3221, 0.2604, 0.8683], ["H", "2i", 0.4472, 0.7181, 0.752], ["H", "2i", 0.4651, 0.9518, 0.1218], ["Cu", "1a", 0, 0, 0], ["C", "2i", 0.0787, 0.0873, 0.2323], ["C", "2i", 0.1248, 0.6823, 0.9238], ["C", "2i", 0.1375, 0.1472, 0.4449], ["C", "2i", 0.2402, 0.5547, 0.9217], ["C", "2i", 0.2355, 0.1696, 0.3383], ["C", "2i", 0.3137, 0.6263, 0.3657], ["C", "2i", 0.2841, 0.2134, 0.5434], ["C", "2i", 0.3718, 0.6675, 0.5716], ["C", "2i", 0.4001, 0.8378, 0.0662], ["C", "2i", 0.4686, 0.6942, 0.4654], ["C", "2i", 0.4408, 0.5676, 0.998], ["C", "2i", 0.4786, 0.2851, 0.9295], ["C", "2i", 0.4801, 0.2638, 0.3309], ["O", "2i", 0.1242, 0.0072, 0.7622], ["O", "2i", 0.1778, 0.1213, 0.1389]], "relaxed_in": "r²SCAN+rVV10", "starting_structure": "a measured one from the Crystallography Open Database"}, "ground_state": {"method": "r²SCAN+rVV10", "program": "dft", "energy_above_hull_meV_per_atom": 253, "band_gap_eV": 1.81, "magnetic_order": "ferromagnetic", "kind_of_order_is_decided_in_this_method": false}, "notes_on_the_results": {"notes": ["Both edges belong to the majority spin.", "The remaining notes are on the crystal's structure and ground state.", "The crystal's relaxation moved far from the starting structure.", "Its volume ends 7% smaller than in the measured structure from which it began. The calculation leaves out thermal and zero-point expansion.", "The magnetic order is undecided, since the lowest states are too close to rank with confidence."]}, "run_times": {"this_property": ["HSE06 single point with band energies (51 atoms, 16 k-points, bands at 4 k-points, spin-polarised): 51 s on 32 vCPUs (AMD EPYC)."]}}